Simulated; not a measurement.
{"material": "amorphous SiO₂/largely crystalline HfO₂ with an oxide layer of 50% Dy and 50% Ta", "family": "dipole layers between amorphous silica and largely crystalline hafnia", "design": {"dopant": "Ta", "codopant": "Dy", "share": 50}, "added_cations_1e14_per_cm2": {"Dy": 3.63, "Ta": 3.63}, "method": "Learned potentials made this structure. NEP89 quenched the two films, and PET-MAD relaxed them, and then, with every mass set to 25 u, melted the middle of the stack at 5000 K, held it at 3200 K for 4.5 ps, cooled it to 1400 K in 9 ps and then to 100 K, and relaxed it. r²SCAN in our DFT code at 500 eV (PAW, Γ point, dipole correction) then relaxed it for up to 12 steps, towards 0.12 eV/Å. Atoms tagged 0 stayed where the potentials put them, and those tagged 2 moved as one body. The undoped stacks' and crystalline oxides' values were calculated beforehand in our DFT code, with the same PAW files. A threshold shift is the vacuum step of a blank, which is the same stack with a layer of HfO₂, less this stack's. The learned potential is poor for open 4f shells, so it melted Y in place of Dy, and only the DFT relaxation tells the two apart. There Dy is trivalent, with its 4f electrons held in the core, so their levels are left out of the gap.", "check_against_measurements": "This method missed its check: for six elements, differences between mean shifts were 0.32 V off, where 0.25 was allowed and predicting no change gives 0.44. That supports a large change's direction, and not its size. The other quantities are unchecked. Measured with Dy alone, in other stacks: about −0.25 V from a 1 nm cap, of which an unknown share reached the interface (Van Elshocht et al., Journal of Vacuum Science and Technology B 27, 209, 2009).", "limits": "There is no silicon channel, gate metal or fixed charge, and the layer was put at the interface by hand. The potentials have no explicit long-range electrostatics. PET-MAD's energies favour large dipoles more than r²SCAN's do, so it probably exaggerates differences between layers. The slab's free faces can set its gap. The melt's height is fixed by an assumed volume for each oxide, which the added thickness mostly repeats.", "note": "This is one small glass. Its step scatters from glass to glass by 0.6 to 1.2 V, depending on the layer, so only the mean of many is a prediction. A state's shares are as our DFT code divides it among the atoms, and another division would give other shares.", "caution": "Some of these results are doubtful; see the notes after them.", "zero_of_the_shifts": "The blank only adds HfO₂ to HfO₂, which should shift nothing, yet its vacuum step lies 0.26 ± 0.05 V from that of the stack with no layer, for an unknown cause. So the zero of these shifts is unsure by about that much, and those from the blank were mostly more negative than the measured ones. This layer's mean shift is negative from the blank and positive from the stack with no layer, so the calculation doesn't show which way it moves a threshold.", "threshold_shift_of_all_cells_V": {"mean": -0.116, "standard_error": 0.074, "cells": 128, "mean_from_the_stack_with_no_layer": 0.149}, "r2SCAN": {"vacuum_step_hafnia_less_silica_eV": -1.428, "slab_gap_eV": 4.265, "highest_filled_state_shares": {"Si": 0.0, "O": 0.96, "Hf": 0.03, "Ta": 0.01, "Dy": 0.0}, "lowest_empty_state_shares": {"Si": 0.0, "O": 0.4, "Hf": 0.31, "Ta": 0.27, "Dy": 0.03}, "threshold_shift_V": -0.112, "largest_force_left_eV_per_angstrom": 0.102, "dopants": {"Dy": {"effective_coordination_number": 5.47, "oxygen_bond_angstrom": 2.286, "share_of_its_oxygens_on_Si": 0.15, "share_of_its_oxygens_on_Hf": 0.75}, "Ta": {"effective_coordination_number": 4.84, "oxygen_bond_angstrom": 1.92, "share_of_its_oxygens_on_Si": 0.05, "share_of_its_oxygens_on_Hf": 0.75}}, "Si_O_Si_bridges": 45, "oxygens_on_one_Si": 6, "O_O_bonds": 0}, "structure_from_the_learned_potentials": {"cell_angstrom": [10.5, 10.5, 30.0], "elements": "Si O Si O O O O Si Si Si O Si Si O O O O O Si O O O Si Si O O Si O O Si Si O Si O O O O O Si O O Si O O O O O Si Si O O O O Si Si O O O O O O Si Si O O O O Si O Si O O O Hf Hf O Hf Hf O Hf Hf O O O O O O O O O Hf Hf Hf O O O O O O O Hf Hf Hf Hf O O O O Hf O O O Hf O O Hf O O O O O Hf O O O O O Hf O O O O Hf O Hf Hf Hf Hf O O O O O Hf O O O Ta Dy O O O O O Ta Ta Dy Ta Dy Dy O O O O O O O O", "tags": "111110010000110110011101010101100001001110000101001011000001110010111011222111211211211111222111121211121212111112122212112122121112111112111221111111111111111111111111", "positions_angstrom": [[6.294, 7.037, 9.719], [1.094, 9.916, 12.218], [1.753, 4.378, 10.706], [10.278, 1.502, 11.956], [7.338, 0.415, 10.106], [4.228, 0.771, 6.175], [3.615, 0.023, 8.53], [0.081, 6.734, 10.303], [8.544, 1.323, 6.291], [1.654, 8.799, 6.795], [7.317, 7.693, 6.272], [6.32, 3.353, 6.327], [6.644, 5.851, 12.694], [7.55, 3.326, 10.137], [10.498, 6.438, 8.716], [6.342, 6.352, 11.193], [9.133, 7.222, 10.849], [3.289, 8.769, 6.626], [4.272, 9.977, 7.145], [6.535, 8.586, 10.029], [0.597, 2.946, 14.139], [4.336, 6.525, 16.218], [1.027, 1.058, 6.006], [6.06, 3.116, 9.415], [3.034, 5.487, 8.192], [5.184, 2.303, 10.51], [7.544, 6.204, 6.915], [1.198, 7.72, 10.993], [8.376, 9.32, 8.155], [6.759, 9.757, 11.131], [7.866, 3.234, 11.761], [3.107, 3.1, 7.301], [0.102, 6.146, 7.137], [7.594, 2.522, 5.742], [7.888, 10.376, 5.875], [6.89, 4.286, 12.513], [9.104, 5.886, 6.608], [1.35, 9.315, 8.337], [0.178, 2.914, 12.588], [9.855, 10.394, 9.999], [3.18, 5.149, 10.75], [2.081, 4.222, 7.836], [1.308, 1.248, 7.612], [0.946, 4.78, 6.829], [2.177, 1.953, 5.228], [0.495, 5.338, 10.971], [8.712, 1.345, 7.936], [8.765, 7.802, 12.339], [7.343, 9.203, 6.875], [6.665, 4.953, 6.335], [7.345, 1.867, 12.425], [1.139, 9.95, 5.748], [1.748, 0.816, 10.198], [4.054, 5.535, 9.424], [8.544, 0.18, 9.059], [5.803, 9.532, 7.267], [6.145, 2.661, 7.806], [0.892, 7.412, 6.487], [7.179, 6.339, 8.494], [7.928, 6.718, 13.195], [1.508, 3.686, 9.26], [0.466, 0.371, 11.078], [2.012, 0.276, 8.723], [4.918, 3.121, 5.49], [1.62, 3.338, 11.925], [10.025, 1.533, 5.646], [9.342, 3.752, 12.227], [1.137, 8.334, 12.524], [5.294, 4.535, 9.277], [3.613, 2.255, 6.001], [4.709, 6.996, 9.349], [10.169, 7.948, 13.159], [2.014, 9.616, 22.923], [9.02, 7.944, 24.053], [0.28, 5.508, 22.445], [0.231, 6.248, 20.444], [9.053, 2.578, 21.853], [0.173, 0.274, 19.677], [9.029, 4.518, 22.95], [5.167, 2.708, 17.89], [7.346, 0.455, 19.577], [7.27, 6.699, 24.181], [3.481, 1.108, 17.877], [8.963, 9.795, 18.751], [5.518, 1.552, 23.627], [2.034, 9.594, 19.002], [7.132, 8.991, 20.387], [5.579, 5.955, 13.906], [5.447, 1.365, 19.732], [7.317, 6.219, 20.449], [3.761, 0.217, 23.46], [7.262, 0.216, 23.472], [5.517, 7.953, 24.046], [3.717, 8.877, 20.764], [3.782, 3.569, 21.44], [1.776, 6.874, 18.339], [6.229, 3.731, 19.261], [3.772, 9.139, 24.763], [7.217, 1.003, 21.603], [9.02, 1.548, 23.643], [8.876, 7.891, 20.316], [2.768, 2.605, 14.549], [3.708, 0.173, 19.758], [3.78, 5.511, 22.443], [5.722, 6.816, 18.474], [2.019, 1.552, 23.625], [4.602, 3.454, 13.654], [2.009, 7.045, 22.246], [5.346, 7.709, 20.302], [3.778, 1.047, 21.644], [0.669, 3.854, 18.7], [0.665, 0.987, 17.796], [2.04, 2.624, 21.893], [5.53, 4.525, 22.94], [0.165, 8.865, 20.529], [0.259, 0.214, 23.47], [5.511, 7.044, 22.241], [3.77, 6.697, 24.184], [8.139, 2.71, 15.333], [0.266, 9.134, 24.772], [0.752, 8.751, 16.371], [0.054, 5.73, 18.388], [7.26, 9.137, 24.772], [8.965, 7.106, 18.454], [2.029, 4.522, 22.942], [0.27, 6.693, 24.19], [7.315, 3.539, 21.548], [7.285, 5.509, 22.443], [1.977, 1.623, 19.963], [3.741, 6.36, 20.516], [6.759, 1.205, 17.477], [5.519, 9.617, 22.911], [5.3, 1.874, 12.448], [0.242, 0.996, 21.643], [7.101, 5.225, 18.466], [2.022, 10.194, 16.898], [5.538, 2.608, 21.812], [2.016, 7.948, 24.052], [2.888, 4.867, 14.963], [3.661, 8.995, 16.195], [0.284, 3.561, 21.464], [9.023, 7.041, 22.245], [9.014, 9.612, 22.926], [2.011, 7.699, 20.192], [2.311, 8.085, 13.611], [8.834, 4.553, 17.805], [3.413, 1.308, 13.028], [4.758, 4.752, 15.214], [2.087, 6.888, 15.841], [4.343, 2.888, 15.981], [0.298, 5.693, 16.34], [5.014, 9.243, 18.647], [8.585, 10.398, 15.537], [6.801, 8.392, 16.36], [7.251, 1.132, 15.597], [2.014, 2.678, 18.208], [9.08, 8.731, 16.783], [5.176, 8.068, 17.076], [10.041, 3.597, 16.07], [3.809, 9.928, 13.94], [6.004, 4.506, 16.801], [3.53, 3.676, 18.542], [7.928, 9.174, 12.148], [5.752, 0.718, 14.514], [2.445, 0.657, 15.215], [1.674, 2.934, 16.379], [5.471, 10.248, 11.984], [8.993, 1.592, 19.895]]}, "structure_after_r2SCAN": {"cell_angstrom": [10.5, 10.5, 30.0], "elements": "Si O Si O O O O Si Si Si O Si Si O O O O O Si O O O Si Si O O Si O O Si Si O Si O O O O O Si O O Si O O O O O Si Si O O O O Si Si O O O O O O Si Si O O O O Si O Si O O O Hf Hf O Hf Hf O Hf Hf O O O O O O O O O Hf Hf Hf O O O O O O O Hf Hf Hf Hf O O O O Hf O O O Hf O O Hf O O O O O Hf O O O O O Hf O O O O Hf O Hf Hf Hf Hf O O O O O Hf O O O Ta Dy O O O O O Ta Ta Dy Ta Dy Dy O O O O O O O O", "tags": "111110010000110110011101010101100001001110000101001011000001110010111011222111211211211111222111121211121212111112122212112122121112111112111221111111111111111111111111", "positions_angstrom": [[6.262, 7.042, 9.672], [1.033, 9.924, 12.224], [1.723, 4.398, 10.714], [10.158, 1.504, 11.786], [7.321, 0.435, 10.076], [4.228, 0.771, 6.175], [3.615, 0.023, 8.53], [-0.02, 6.72, 10.291], [8.544, 1.323, 6.291], [1.654, 8.799, 6.795], [7.317, 7.693, 6.272], [6.32, 3.353, 6.327], [6.524, 5.892, 12.66], [7.427, 3.349, 10.14], [10.498, 6.438, 8.716], [6.314, 6.366, 11.142], [9.01, 7.135, 10.841], [3.289, 8.769, 6.626], [4.272, 9.977, 7.145], [6.518, 8.592, 9.922], [0.331, 2.823, 14.005], [3.98, 6.44, 15.946], [1.027, 1.058, 6.006], [5.983, 3.122, 9.378], [3.034, 5.487, 8.192], [5.057, 2.253, 10.365], [7.544, 6.204, 6.915], [1.042, 7.785, 10.917], [8.376, 9.32, 8.155], [6.682, 9.754, 11.028], [7.715, 3.257, 11.753], [3.107, 3.1, 7.301], [0.102, 6.146, 7.137], [7.594, 2.522, 5.742], [7.888, 10.376, 5.875], [6.854, 4.343, 12.575], [9.104, 5.886, 6.608], [1.35, 9.315, 8.337], [0.013, 2.903, 12.452], [9.845, 10.303, 9.969], [3.149, 5.165, 10.765], [2.081, 4.222, 7.836], [1.308, 1.248, 7.612], [0.946, 4.78, 6.829], [2.177, 1.953, 5.228], [0.476, 5.367, 10.998], [8.712, 1.345, 7.936], [8.622, 7.796, 12.29], [7.343, 9.203, 6.875], [6.665, 4.953, 6.335], [7.171, 1.891, 12.409], [1.139, 9.95, 5.748], [1.723, 0.808, 10.193], [4.024, 5.554, 9.437], [8.544, 0.18, 9.059], [5.803, 9.532, 7.267], [6.145, 2.661, 7.806], [0.892, 7.412, 6.487], [7.179, 6.339, 8.494], [7.764, 6.792, 13.228], [1.496, 3.704, 9.267], [0.428, 0.342, 11.033], [2.012, 0.276, 8.723], [4.918, 3.121, 5.49], [1.526, 3.341, 11.93], [10.025, 1.533, 5.646], [9.226, 3.768, 12.072], [0.982, 8.326, 12.46], [5.255, 4.557, 9.266], [3.613, 2.255, 6.001], [4.668, 7.016, 9.343], [10.022, 7.969, 13.104], [1.632, 9.426, 22.552], [8.638, 7.754, 23.682], [-0.101, 5.318, 22.074], [-0.141, 6.08, 20.087], [8.665, 2.389, 21.487], [-0.204, 0.119, 19.295], [8.647, 4.328, 22.58], [4.847, 2.581, 17.555], [6.971, 0.276, 19.206], [6.888, 6.509, 23.81], [3.148, 0.99, 17.543], [8.606, 9.634, 18.374], [5.136, 1.362, 23.257], [1.663, 9.474, 18.644], [6.775, 8.823, 20.052], [5.316, 5.997, 13.718], [5.084, 1.244, 19.398], [6.964, 6.05, 20.095], [3.379, 0.027, 23.089], [6.88, 0.026, 23.101], [5.135, 7.763, 23.676], [3.337, 8.72, 20.403], [3.396, 3.382, 21.085], [1.422, 6.759, 17.998], [5.919, 3.588, 18.906], [3.39, 8.949, 24.392], [6.844, 0.816, 21.238], [8.638, 1.358, 23.273], [8.501, 7.729, 19.964], [2.501, 2.545, 14.247], [3.352, 0.02, 19.399], [3.398, 5.321, 22.073], [5.398, 6.719, 18.138], [1.637, 1.362, 23.255], [4.413, 3.438, 13.358], [1.627, 6.855, 21.876], [4.968, 7.555, 19.959], [3.402, 0.861, 21.283], [0.306, 3.709, 18.278], [0.308, 0.903, 17.433], [1.653, 2.444, 21.545], [5.149, 4.335, 22.57], [-0.206, 8.706, 20.163], [-0.123, 0.024, 23.1], [5.129, 6.854, 21.87], [3.388, 6.507, 23.813], [7.884, 2.614, 15.157], [-0.116, 8.944, 24.401], [0.424, 8.636, 16.038], [-0.309, 5.605, 18.05], [6.878, 8.947, 24.401], [8.595, 6.969, 18.088], [1.648, 4.332, 22.571], [-0.111, 6.503, 23.819], [6.931, 3.352, 21.197], [6.903, 5.319, 22.072], [1.61, 1.466, 19.623], [3.374, 6.197, 20.15], [6.44, 1.056, 17.158], [5.137, 9.427, 22.54], [5.113, 1.789, 12.289], [-0.14, 0.811, 21.273], [6.761, 5.105, 18.129], [1.661, 10.108, 16.535], [5.158, 2.415, 21.443], [1.634, 7.758, 23.681], [2.591, 4.762, 14.663], [3.348, 8.944, 15.924], [-0.1, 3.381, 21.089], [8.641, 6.851, 21.874], [8.632, 9.422, 22.555], [1.636, 7.562, 19.842], [2.15, 7.96, 13.497], [8.496, 4.425, 17.518], [3.228, 1.242, 12.778], [4.466, 4.694, 14.911], [1.756, 6.766, 15.574], [4.063, 2.795, 15.653], [-0.022, 5.533, 16.027], [4.707, 9.15, 18.34], [8.335, 10.288, 15.223], [6.454, 8.307, 15.991], [7.01, 1.024, 15.307], [1.727, 2.554, 17.918], [8.751, 8.559, 16.404], [4.851, 7.98, 16.752], [9.794, 3.392, 15.934], [3.571, 9.851, 13.709], [5.698, 4.432, 16.467], [3.236, 3.56, 18.242], [7.82, 9.179, 12.077], [5.466, 0.631, 14.282], [2.14, 0.566, 14.88], [1.486, 2.801, 16.101], [5.34, 10.193, 11.803], [8.609, 1.419, 19.529]]}, "notes_on_the_results": {"known_limit": "Where our DFT code holds a lanthanide's 4f shell in the core, it uses pslibrary's PAW files with an added f projector. That projector was set by agreement with VASP, so a repeat in VASP isn't wholly independent. "}, "run_times": ["melt and quench of 2 cells with the learned potential PET-MAD, 64 runs (168 atoms): 2,017 to 6,355 s each on 4 vCPUs (AMD EPYC, Intel Xeon).", "r²SCAN relaxation in our DFT code, 128 runs (168 atoms): 111 to 1,017 s each on 16 vCPUs (AMD EPYC, Intel Xeon).", "HSE06 single point in our DFT code, 4 runs (168 atoms): 610 to 1,222 s each on 16 vCPUs (AMD EPYC, Intel Xeon)."]}